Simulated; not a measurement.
{"material": "amorphous SiO₂/largely crystalline HfO₂ with an oxide layer of 75% Al and 25% Po", "family": "dipole layers between amorphous silica and largely crystalline hafnia", "design": {"dopant": "Po", "codopant": "Al", "share": 75}, "added_cations_1e14_per_cm2": {"Al": 5.44, "Po": 1.81}, "method": "Learned potentials made this structure. NEP89 quenched the two films, and PET-MAD relaxed them, and then, with every mass set to 25 u, melted the middle of the stack at 5000 K, held it at 3200 K for 4.5 ps, cooled it to 1400 K in 9 ps and then to 100 K, and relaxed it. r²SCAN at 500 eV (PAW, Γ point, dipole correction) then relaxed it for up to 12 steps, towards 0.12 eV/Å. Atoms tagged 0 stayed where the potentials put them, and those tagged 2 moved as one body. The undoped stacks' and crystalline oxides' values were calculated beforehand in the DFT code, with the same PAW files. A threshold shift is the vacuum step of a blank, which is the same stack with a layer of HfO₂, less this stack's.", "check_against_measurements": "This method missed its check: for six elements, differences between mean shifts were 0.32 V off, where 0.25 was allowed and predicting no change gives 0.44. That supports a large change's direction, and not its size. The other quantities are unchecked. Measured with Al alone, in other stacks: +40 mV for each 10¹⁴/cm² (Suarez-Segovia et al., IEEE Electron Device Letters), and +0.12 V for 0.56 nm of its oxide (Zheng et al., IEEE Transactions on Electron Devices, 2022). No measured shift was compared for Po.", "limits": "There is no silicon channel, gate metal or fixed charge, and the layer was put at the interface by hand. The potentials have no explicit long-range electrostatics. PET-MAD's energies favour large dipoles more than r²SCAN's do, so it probably exaggerates differences between layers. The slab's free faces can set its gap. The melt's height is fixed by an assumed volume for each oxide, which the added thickness mostly repeats.", "note": "This is one small glass. Its step scatters from glass to glass by 0.6 to 1.2 V, depending on the layer, so only the mean of many is a prediction. A state's shares are as the DFT code divides it among the atoms, and another division would give other shares.", "zero_of_the_shifts": "The blank only adds HfO₂ to HfO₂, which should shift nothing, yet its vacuum step lies 0.26 ± 0.05 V from that of the stack with no layer, for an unknown cause. So the zero of these shifts is unsure by about that much, and those from the blank were mostly more negative than the measured ones.", "threshold_shift_of_all_cells_V": {"mean": -0.368, "standard_error": 0.079, "cells": 126, "mean_from_the_stack_with_no_layer": -0.106}, "r2SCAN": {"vacuum_step_hafnia_less_silica_eV": -1.818, "slab_gap_eV": 3.51, "highest_filled_state_shares": {"O": 0.95, "Si": 0.0, "Hf": 0.04, "Al": 0.0, "Po": 0.0}, "lowest_empty_state_shares": {"O": 0.44, "Si": 0.0, "Hf": 0.09, "Al": 0.01, "Po": 0.45}, "threshold_shift_V": -0.022, "largest_force_left_eV_per_angstrom": 0.053, "dopants": {"Al": {"effective_coordination_number": 4.18, "oxygen_bond_angstrom": 1.792, "share_of_its_oxygens_on_Si": 0.32, "share_of_its_oxygens_on_Hf": 0.73}, "Po": {"effective_coordination_number": 3.56, "oxygen_bond_angstrom": 2.1, "share_of_its_oxygens_on_Si": 0.38, "share_of_its_oxygens_on_Hf": 0.62}}, "Si_O_Si_bridges": 42, "oxygens_on_one_Si": 12, "O_O_bonds": 0}, "structure_from_the_learned_potentials": {"cell_angstrom": [10.5, 10.5, 29.0], "elements": "O Si O Si O O Si Si O Si O Si O O O O Si O O O O Si Si O O O Si O O O O O Si O O O O Si O O O O Si O O Si Si Si O O O Si O O Si O O O O O O Si Si O O O O O Si Si Si Si O Hf O O Hf O O O Hf Hf O O O Hf O Hf O Hf O O Hf O O O O Hf O O O O O Hf Hf O O Hf Hf O O Hf Hf O Hf O O Hf O O O O O O O O Hf O Hf O Hf O O O O O O Hf O O O Hf Hf Hf O Al O O Al Al Al O Po O O O O O Po O Al O Al O O", "tags": "001110000111110001010111100110010101011101101011111100110110000000000011112222222112121111212222121111112121222222222121111222211122121211112111111111111111111111111", "positions_angstrom": [[10.264, 2.8, 5.56], [2.263, 7.018, 7.105], [2.442, 7.264, 13.173], [7.795, 0.278, 12.074], [3.964, 6.999, 11.02], [3.798, 2.827, 8.35], [10.419, 5.594, 7.6], [8.931, 3.667, 6.069], [3.517, 6.931, 6.102], [4.005, 7.123, 12.643], [5.138, 2.016, 10.198], [3.8, 3.009, 9.924], [8.105, 4.318, 11.651], [4.803, 10.048, 10.893], [2.628, 7.058, 8.685], [5.298, 7.05, 7.926], [6.586, 6.3, 8.518], [8.984, 9.753, 12.529], [7.691, 7.498, 8.583], [8.913, 6.678, 10.697], [1.378, 5.684, 6.922], [6.576, 10.278, 16.203], [4.958, 9.971, 12.52], [8.839, 2.464, 9.886], [0.436, 0.82, 10.799], [4.754, 1.205, 6.408], [3.985, 2.627, 6.745], [7.258, 0.323, 10.523], [2.096, 10.311, 15.53], [5.816, 10.239, 8.379], [1.142, 0.468, 6.191], [4.836, 8.44, 13.02], [9.658, 3.0, 8.63], [1.291, 1.931, 13.198], [2.437, 2.69, 6.197], [1.066, 4.913, 13.418], [10.167, 6.987, 8.377], [7.641, 5.826, 11.237], [3.612, 4.654, 10.015], [6.474, 10.448, 12.938], [7.506, 3.908, 5.283], [1.154, 8.947, 11.216], [5.736, 0.456, 9.914], [3.308, 9.922, 7.501], [0.009, 3.237, 11.596], [5.055, 7.336, 6.338], [0.431, 9.84, 10.076], [9.081, 7.621, 9.392], [6.55, 5.699, 10.022], [8.312, 1.818, 12.415], [9.477, 9.136, 9.778], [1.216, 6.282, 12.63], [1.452, 8.335, 6.597], [1.031, 9.946, 8.597], [2.912, 6.167, 10.105], [2.546, 2.419, 10.792], [5.306, 8.948, 6.115], [1.549, 6.034, 11.025], [7.043, 6.439, 12.563], [5.923, 6.235, 5.473], [10.247, 4.506, 8.783], [1.723, 9.815, 7.175], [6.281, 4.722, 6.044], [6.855, 5.044, 7.533], [4.933, 3.802, 6.116], [8.547, 2.899, 7.452], [9.44, 5.187, 6.379], [0.447, 2.175, 8.045], [0.943, 2.064, 6.476], [4.836, 10.209, 7.073], [1.177, 2.055, 11.584], [8.914, 2.971, 11.414], [4.604, 5.922, 13.499], [9.075, 7.582, 16.166], [0.779, 6.51, 23.654], [0.774, 8.952, 23.715], [9.528, 2.564, 23.292], [2.524, 6.56, 21.695], [4.274, 6.509, 23.652], [2.526, 1.312, 21.711], [2.525, 7.806, 23.284], [2.484, 1.55, 19.626], [8.49, 5.981, 17.756], [9.525, 9.284, 21.902], [5.747, 2.716, 18.023], [6.028, 2.564, 23.293], [4.202, 8.052, 20.171], [6.106, 1.27, 19.472], [7.864, 5.481, 20.107], [2.227, 8.16, 19.789], [6.022, 6.564, 21.694], [3.094, 6.157, 18.46], [0.778, 5.147, 22.177], [2.526, 4.03, 21.896], [7.776, 8.952, 23.717], [0.776, 3.709, 23.712], [6.756, 0.012, 17.884], [9.525, 7.808, 23.285], [7.572, 2.748, 19.828], [7.874, 0.244, 20.067], [0.776, 2.464, 20.031], [7.601, 8.211, 19.535], [4.322, 0.463, 19.983], [9.229, 6.902, 19.452], [4.276, 10.399, 22.193], [1.932, 1.344, 17.656], [9.528, 6.56, 21.698], [9.597, 4.552, 16.34], [7.777, 10.4, 22.195], [6.027, 4.035, 21.898], [7.777, 1.267, 23.67], [2.526, 2.562, 23.293], [0.776, 10.399, 22.194], [9.53, 4.03, 21.894], [7.779, 5.146, 22.175], [0.779, 1.265, 23.67], [4.274, 8.95, 23.714], [6.437, 5.563, 14.241], [4.277, 1.264, 23.669], [0.094, 6.206, 16.282], [3.554, 3.222, 19.718], [9.305, 3.371, 14.527], [3.438, 3.888, 17.105], [6.027, 9.288, 21.906], [7.779, 3.709, 23.708], [6.026, 1.316, 21.711], [6.025, 7.806, 23.284], [9.419, 3.56, 18.187], [5.834, 7.208, 19.581], [0.69, 6.892, 19.794], [4.276, 5.146, 22.176], [2.525, 9.285, 21.902], [5.264, 5.38, 16.048], [9.527, 1.311, 21.712], [10.351, 9.042, 15.536], [7.774, 6.512, 23.648], [9.648, 0.487, 18.109], [9.493, 1.95, 19.49], [1.348, 10.049, 19.888], [7.508, 3.704, 16.455], [4.275, 3.707, 23.709], [5.238, 3.339, 16.147], [0.93, 9.968, 17.076], [7.346, 4.23, 18.497], [5.5, 5.225, 19.068], [8.307, 9.732, 18.595], [7.07, 1.192, 15.518], [0.928, 3.363, 15.779], [2.338, 2.636, 16.493], [3.671, 0.365, 15.008], [3.879, 4.537, 18.67], [5.018, 10.072, 15.835], [0.401, 9.258, 13.215], [3.855, 0.316, 13.287], [5.332, 7.722, 17.668], [6.309, 3.556, 14.265], [7.551, 8.997, 16.024], [10.439, 7.277, 13.065], [3.719, 7.078, 16.741], [3.742, 2.08, 15.5], [0.559, 3.352, 14.008], [2.276, 8.584, 17.773], [7.74, 2.668, 14.896], [8.173, 6.057, 15.164], [9.564, 8.472, 18.04]]}, "structure_after_r2SCAN": {"cell_angstrom": [10.5, 10.5, 29.0], "elements": "O Si O Si O O Si Si O Si O Si O O O O Si O O O O Si Si O O O Si O O O O O Si O O O O Si O O O O Si O O Si Si Si O O O Si O O Si O O O O O O Si Si O O O O O Si Si Si Si O Hf O O Hf O O O Hf Hf O O O Hf O Hf O Hf O O Hf O O O O Hf O O O O O Hf Hf O O Hf Hf O O Hf Hf O Hf O O Hf O O O O O O O O Hf O Hf O Hf O O O O O O Hf O O O Hf Hf Hf O Al O O Al Al Al O Po O O O O O Po O Al O Al O O", "tags": "001110000111110001010111100110010101011101101011111100110110000000000011112222222112121111212222121111112121222222222121111222211122121211112111111111111111111111111", "positions_angstrom": [[10.264, 2.8, 5.56], [2.263, 7.018, 7.105], [2.488, 7.283, 13.142], [7.833, 0.282, 12.046], [4.002, 6.97, 10.995], [3.798, 2.827, 8.35], [10.419, 5.594, 7.6], [8.931, 3.667, 6.069], [3.517, 6.931, 6.102], [4.041, 7.086, 12.613], [5.13, 1.986, 10.203], [3.812, 3.003, 9.917], [8.135, 4.38, 11.711], [4.906, 9.943, 10.815], [2.628, 7.058, 8.685], [5.298, 7.05, 7.926], [6.586, 6.3, 8.518], [9.108, 9.906, 12.522], [7.691, 7.498, 8.583], [8.931, 6.679, 10.687], [1.378, 5.684, 6.922], [6.634, 10.248, 15.957], [5.017, 9.887, 12.434], [8.86, 2.528, 9.93], [0.402, 0.83, 10.74], [4.754, 1.205, 6.408], [3.985, 2.627, 6.745], [7.307, 0.38, 10.496], [2.154, 10.156, 15.3], [5.816, 10.239, 8.379], [1.142, 0.468, 6.191], [4.885, 8.387, 13.005], [9.658, 3.0, 8.63], [1.384, 1.844, 13.135], [2.437, 2.69, 6.197], [1.099, 4.953, 13.348], [10.167, 6.987, 8.377], [7.643, 5.86, 11.211], [3.614, 4.645, 10.019], [6.522, 10.362, 12.88], [7.506, 3.908, 5.283], [1.235, 8.986, 11.186], [5.774, 0.454, 9.893], [3.308, 9.922, 7.501], [0.015, 3.187, 11.708], [5.055, 7.336, 6.338], [0.445, 9.82, 10.069], [9.086, 7.623, 9.383], [6.566, 5.663, 10.002], [8.211, 1.879, 12.456], [9.484, 9.127, 9.796], [1.233, 6.342, 12.594], [1.452, 8.335, 6.597], [1.031, 9.946, 8.597], [2.924, 6.167, 10.088], [2.532, 2.411, 10.736], [5.306, 8.948, 6.115], [1.555, 6.076, 10.993], [6.967, 6.528, 12.469], [5.923, 6.235, 5.473], [10.247, 4.506, 8.783], [1.723, 9.815, 7.175], [6.281, 4.722, 6.044], [6.855, 5.044, 7.533], [4.933, 3.802, 6.116], [8.547, 2.899, 7.452], [9.44, 5.187, 6.379], [0.447, 2.175, 8.045], [0.943, 2.064, 6.476], [4.836, 10.209, 7.073], [1.201, 1.994, 11.535], [8.908, 3.012, 11.462], [4.603, 5.88, 13.494], [9.153, 7.551, 15.89], [0.895, 6.529, 23.332], [0.89, 8.97, 23.394], [9.645, 2.583, 22.971], [2.641, 6.578, 21.373], [4.391, 6.528, 23.33], [2.642, 1.33, 21.389], [2.641, 7.824, 22.962], [2.614, 1.502, 19.304], [8.536, 5.998, 17.453], [9.642, 9.303, 21.58], [5.828, 2.689, 17.743], [6.144, 2.582, 22.971], [4.343, 8.005, 19.857], [6.211, 1.263, 19.186], [7.956, 5.492, 19.791], [2.381, 8.041, 19.482], [6.139, 6.582, 21.372], [3.189, 6.064, 18.187], [0.894, 5.165, 21.855], [2.642, 4.048, 21.574], [7.893, 8.971, 23.395], [0.893, 3.727, 23.39], [6.858, -0.008, 17.618], [9.642, 7.826, 22.964], [7.661, 2.751, 19.519], [7.997, 0.25, 19.766], [0.894, 2.396, 19.701], [7.737, 8.207, 19.234], [4.437, 0.424, 19.685], [9.356, 6.872, 19.143], [4.392, 10.417, 21.871], [2.036, 1.288, 17.346], [9.645, 6.578, 21.376], [9.685, 4.543, 16.065], [7.894, 10.418, 21.874], [6.144, 4.053, 21.576], [7.894, 1.285, 23.348], [2.643, 2.58, 22.972], [0.892, 10.417, 21.872], [9.646, 4.048, 21.572], [7.896, 5.165, 21.853], [0.896, 1.283, 23.348], [4.39, 8.969, 23.392], [6.504, 5.502, 14.112], [4.394, 1.283, 23.347], [0.179, 6.217, 16.05], [3.689, 3.152, 19.42], [9.376, 3.341, 14.288], [3.527, 3.828, 16.81], [6.144, 9.307, 21.584], [7.896, 3.728, 23.386], [6.143, 1.334, 21.389], [6.142, 7.825, 22.962], [9.509, 3.591, 17.926], [5.979, 7.178, 19.258], [0.813, 6.783, 19.492], [4.392, 5.164, 21.855], [2.641, 9.303, 21.58], [5.399, 5.282, 15.909], [9.643, 1.329, 21.39], [10.38, 9.087, 15.329], [7.891, 6.53, 23.326], [9.75, 0.48, 17.83], [9.584, 1.959, 19.189], [1.508, 9.954, 19.449], [7.606, 3.666, 16.152], [4.392, 3.726, 23.388], [5.324, 3.204, 15.863], [1.026, 9.898, 16.93], [7.422, 4.224, 18.182], [5.586, 5.186, 18.829], [8.421, 9.72, 18.311], [7.055, 1.203, 15.286], [0.984, 3.353, 15.559], [2.403, 2.606, 16.208], [3.709, 0.274, 14.822], [4.007, 4.465, 18.371], [5.072, 10.018, 15.635], [0.529, 9.328, 13.204], [3.872, 0.252, 13.103], [5.428, 7.644, 17.356], [6.343, 3.51, 13.996], [7.626, 8.982, 15.759], [10.497, 7.362, 13.045], [3.81, 6.961, 16.474], [3.786, 1.995, 15.24], [0.604, 3.341, 13.777], [2.408, 8.441, 17.462], [7.808, 2.606, 14.546], [8.289, 6.013, 14.895], [9.716, 8.472, 17.777]]}, "run_times": ["melt and quench of 2 cells with the learned potential PET-MAD, 64 runs (165 atoms): 3,810 to 7,407 s each on 4 vCPUs (AMD EPYC).", "r²SCAN relaxation, 127 runs (165 atoms): 298 to 1,766 s each on 16 vCPUs (AMD EPYC, Intel Xeon).", "HSE06 single point, 4 runs (165 atoms): 636 to 881 s each on 16 vCPUs (AMD EPYC, Intel Xeon)."]}